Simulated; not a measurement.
{"formula": "TiCoSb", "space_group": "F-43m", "property": "relaxed structure and ground state", "method": {"name": "OFR2", "program": "VASP 6.6.1", "in_general": "The crystal is relaxed with density functional theory in VASP, a plane-wave PAW code, using OFR2, a meta-GGA functional that takes the density's Laplacian in place of the orbitals' kinetic energy, with spin. DFT starts from a learned potential's guess (PET-MAD or PET-OMat) where that lies near the starting structure, and from the starting structure too where the guess goes far. A few collinear magnetic orders are tried wherever a moment survives, and the relaxation keeps the starting symmetry unless such an order lowers it. All this is at 0 K, for perfectly ordered crystals, without zero-point energy, spin–orbit coupling, a Hubbard U or long-range dispersion forces. VASP gives the energies, forces and stresses, and our own optimiser moves the atoms and the cell, with the stress corrected for the finite cutoff. In our tests 14 of 17 magnets with up to four atoms gave a result, for 4 to 38 core-hours each, and most larger ones hadn't after three hours on 16 CPUs. Its stress missed its energy's slope by enough to move the volumes of elemental H, Mn and Fe by 4 to 5%, and its forces on Zr were noisy by up to 0.08 eV/Å. Two elements that it doesn't take here converged in it to energies that seem too low by over 0.1 eV per atom, and a compound could do the same.", "caveats": ["In our tests this functional took one or more elements, which it isn't run on, to energies that seem too low by over 0.1 eV per atom. A compound could do the same."]}, "structure": {"cell": {"a": 5.83}, "sites": [["Ti", "4a", 0, 0, 0], ["Co", "4c", 0.25, 0.25, 0.25], ["Sb", "4b", 0.5, 0.5, 0.5]], "relaxed_in": "OFR2", "starting_structure": "a calculated one from the Materials Project", "before_relaxation": {"space_group": "F-43m", "cell": {"a": 5.857}, "sites": [["Ti", "4a", 0, 0, 0], ["Co", "4c", 0.25, 0.25, 0.25], ["Sb", "4b", 0.5, 0.5, 0.5]]}}, "values": {"volume_Å3_per_atom": 16.51, "density_g_per_cm3": 7.66, "formation_energy_eV_per_atom": -0.715, "band_gap_eV": 1.15, "least_direct_gap_eV": 1.87, "magnetic_order": "none"}, "notes_on_the_results": {"notes": ["Relaxed TiCoSb: space group F-43m, 3 atoms in the primitive cell, 16.51 Å³ per atom, 7.66 g/cm³", "Neighbours: Ti has 4 Co at 2.52 Å and 6 Sb at 2.92 Å. Co has 4 Ti at 2.52 Å and 4 Sb at 2.52 Å. Sb has 4 Co at 2.52 Å and 6 Ti at 2.92 Å.", "Formation energy: −0.715 eV per atom, from hcp Ti (space group P6_3/mmc), ferromagnetic hcp Co (space group P6_3/mmc) and rhombohedral Sb (space group R-3m).", "Magnetism: no moments survive from a start with parallel spins.", "Band gap (OFR2): 1.15 eV, indirect, from Γ to X. The least direct gap is 1.87 eV, at a point near k = (0.25, 0.17, 0). Here k is in the reciprocal axes of the conventional cell."]}, "run_times": {"this_calculation": ["VASP, OFR2 single point, 2 runs (3 atoms): 61 s (7×7×7 k-mesh) and 67 s (5×5×5 k-mesh, spin-polarised, light settings) on 4 vCPUs (AMD EPYC).", "The learned potential PET-OMat, finite-difference Hessian to precondition DFT's relaxation (3 atoms): 9 s on 4 vCPUs (AMD EPYC).", "VASP, OFR2 relaxation (3 atoms, 5×5×5 k-mesh, 3 steps): 2.1 min on 4 vCPUs (AMD EPYC).", "VASP, OFR2 single point with band energies (3 atoms, 6×6×6 k-mesh, bands at 80 k-points): 2.7 min on 4 vCPUs (AMD EPYC).", "Together these used 29 vCPU-minutes."]}}